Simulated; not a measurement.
{"formula": "Bi2(SeO4)(TeO3)2", "space_group": "C2/c", "property": "infrared spectrum", "method": {"name": "r²SCAN, from the harmonic vibrations at Γ and the Born charges", "program": "dft", "known_error": "In our tests of r²SCAN on 200 measured infrared and Raman lines of 41 crystals, half of the frequencies were within 1.6% and nine in ten within 7%, soft ones worst, but no intensity was compared with a measurement."}, "notes": ["By symmetry, the optical modes are 22Ag + 23Bg, seen in Raman spectra alone; and 21Au + 21Bu, seen in infrared spectra alone.", "Only a few kinds of bond are examined in naming a mode's motion, so it may also stretch others.", "The lines are at their harmonic, transverse frequencies. Stability away from Γ wasn't calculated. Intensities are areas, averaged over directions and for a mole of the formula as it's written. A relative one has the largest as 100, and is null where symmetry forbids the line. Brackets give the direction of the field that is absorbed. Only the main shares of the kinetic energy are given.", "The values leave out spin–orbit coupling.", "The remaining notes are on the crystal's structure and ground state.", "With spin–orbit coupling a gap in r²SCAN is usually too narrow, so it needn't be nearer the real one than the gap without."], "caution": "Some of these results are doubtful; see the notes after them.", "values": {"infrared_active_lines": 42, "strongest_line_cm-1": 601, "its_intensity_km_per_mol": 2048, "total_intensity_km_per_mol": 11998, "highest_polar_longitudinal_frequency_cm-1": 895, "lines": [{"frequency_cm-1": 37, "symmetry": "Au (∥ b)", "relative_intensity": 0, "raman_active": false, "kinetic_energy": "Bi 67%"}, {"frequency_cm-1": 47, "symmetry": "Bu (⊥ b)", "relative_intensity": 0, "raman_active": false, "kinetic_energy": "O 42%, Te 31%, Bi 20%"}, {"frequency_cm-1": 47, "symmetry": "Bg", "relative_intensity": null, "raman_active": true, "kinetic_energy": "Bi 46%, O 39%"}, {"frequency_cm-1": 51, "symmetry": "Bg", "relative_intensity": null, "raman_active": true, "kinetic_energy": "O 46%, Bi 37%"}, {"frequency_cm-1": 61, "symmetry": "Ag", "relative_intensity": null, "raman_active": true, "kinetic_energy": "Bi 52%, Te 34%"}, {"frequency_cm-1": 62, "symmetry": "Bg", "relative_intensity": null, "raman_active": true, "kinetic_energy": "O 48%, Bi 35%, Te 17%"}, {"frequency_cm-1": 67, "symmetry": "Au (∥ b)", "relative_intensity": 1, "raman_active": false, "kinetic_energy": "Bi 71%"}, {"frequency_cm-1": 72, "symmetry": "Ag", "relative_intensity": null, "raman_active": true, "kinetic_energy": "Bi 70%, Te 25%"}, {"frequency_cm-1": 73, "symmetry": "Bu (⊥ b)", "relative_intensity": 4, "raman_active": false, "kinetic_energy": "O 76%, Bi 16%", "motion": "turns SeO₄ groups"}, {"frequency_cm-1": 76, "symmetry": "Bg", "relative_intensity": null, "raman_active": true, "kinetic_energy": "Bi 39%, O 29%, Te 22%"}, {"frequency_cm-1": 79, "symmetry": "Ag", "relative_intensity": null, "raman_active": true, "kinetic_energy": "O 38%, Bi 31%, Se 27%"}, {"frequency_cm-1": 80, "symmetry": "Bg", "relative_intensity": null, "raman_active": true, "kinetic_energy": "Bi 36%, O 30%, Se 28%"}, {"frequency_cm-1": 89, "symmetry": "Bu (⊥ b)", "relative_intensity": 8, "raman_active": false, "kinetic_energy": "Se 31%, O 30%, Bi 23%"}, {"frequency_cm-1": 90, "symmetry": "Ag", "relative_intensity": null, "raman_active": true, "kinetic_energy": "Bi 58%, O 18%"}, {"frequency_cm-1": 90, "symmetry": "Au (∥ b)", "relative_intensity": 6, "raman_active": false, "kinetic_energy": "O 36%, Se 30%, Bi 28%", "motion": "shifts SeO₄ groups"}, {"frequency_cm-1": 97, "symmetry": "Bu (⊥ b)", "relative_intensity": 18, "raman_active": false, "kinetic_energy": "O 46%, Bi 27%, Se 25%"}, {"frequency_cm-1": 106, "symmetry": "Au (∥ b)", "relative_intensity": 0, "raman_active": false, "kinetic_energy": "Te 52%, O 35%", "motion": "shifts TeO₃ groups"}, {"frequency_cm-1": 108, "symmetry": "Ag", "relative_intensity": null, "raman_active": true, "kinetic_energy": "Bi 29%, O 29%, Te 29%"}, {"frequency_cm-1": 108, "symmetry": "Bg", "relative_intensity": null, "raman_active": true, "kinetic_energy": "O 55%, Se 30%", "motion": "shifts SeO₄ groups"}, {"frequency_cm-1": 109, "symmetry": "Bu (⊥ b)", "relative_intensity": 0, "raman_active": false, "kinetic_energy": "Bi 43%, Te 35%, O 19%"}, {"frequency_cm-1": 112, "symmetry": "Bg", "relative_intensity": null, "raman_active": true, "kinetic_energy": "Te 38%, O 35%, Bi 19%"}, {"frequency_cm-1": 126, "symmetry": "Ag", "relative_intensity": null, "raman_active": true, "kinetic_energy": "Te 62%, O 37%", "motion": "shifts TeO₃ groups"}, {"frequency_cm-1": 132, "symmetry": "Bu (⊥ b)", "relative_intensity": 1, "raman_active": false, "kinetic_energy": "O 67%, Te 21%"}, {"frequency_cm-1": 135, "symmetry": "Bu (⊥ b)", "relative_intensity": 9, "raman_active": false, "kinetic_energy": "O 48%, Bi 31%, Te 16%"}, {"frequency_cm-1": 137, "symmetry": "Ag", "relative_intensity": null, "raman_active": true, "kinetic_energy": "Te 56%, Bi 28%", "motion": "shifts TeO₃ groups"}, {"frequency_cm-1": 139, "symmetry": "Bg", "relative_intensity": null, "raman_active": true, "kinetic_energy": "O 59%, Bi 22%, Se 16%"}, {"frequency_cm-1": 139, "symmetry": "Au (∥ b)", "relative_intensity": 2, "raman_active": false, "kinetic_energy": "Te 47%, Bi 32%, O 21%", "motion": "shifts TeO₃ groups"}, {"frequency_cm-1": 150, "symmetry": "Bg", "relative_intensity": null, "raman_active": true, "kinetic_energy": "O 51%, Te 42%", "motion": "shifts TeO₃ groups"}, {"frequency_cm-1": 154, "symmetry": "Bg", "relative_intensity": null, "raman_active": true, "kinetic_energy": "Te 54%, Bi 21%, O 20%"}, {"frequency_cm-1": 156, "symmetry": "Bu (⊥ b)", "relative_intensity": 0, "raman_active": false, "kinetic_energy": "Te 39%, O 30%, Bi 24%"}, {"frequency_cm-1": 158, "symmetry": "Au (∥ b)", "relative_intensity": 1, "raman_active": false, "kinetic_energy": "O 47%, Te 37%"}, {"frequency_cm-1": 168, "symmetry": "Au (∥ b)", "relative_intensity": 1, "raman_active": false, "kinetic_energy": "O 74%, Te 18%", "motion": "turns SeO₄ groups"}, {"frequency_cm-1": 172, "symmetry": "Ag", "relative_intensity": null, "raman_active": true, "kinetic_energy": "O 78%", "motion": "turns SeO₄ groups"}, {"frequency_cm-1": 177, "symmetry": "Bu (⊥ b)", "relative_intensity": 4, "raman_active": false, "kinetic_energy": "O 69%, Te 25%"}, {"frequency_cm-1": 179, "symmetry": "Bg", "relative_intensity": null, "raman_active": true, "kinetic_energy": "O 68%, Te 19%", "motion": "turns TeO₃ groups"}, {"frequency_cm-1": 190, "symmetry": "Au (∥ b)", "relative_intensity": 0, "raman_active": false, "kinetic_energy": "O 81%", "motion": "turns TeO₃ groups"}, {"frequency_cm-1": 202, "symmetry": "Ag", "relative_intensity": null, "raman_active": true, "kinetic_energy": "O 80%", "motion": "turns TeO₃ groups"}, {"frequency_cm-1": 220, "symmetry": "Ag", "relative_intensity": null, "raman_active": true, "kinetic_energy": "O 88%"}, {"frequency_cm-1": 236, "symmetry": "Bu (⊥ b)", "relative_intensity": 3, "raman_active": false, "kinetic_energy": "O 97%", "motion": "turns TeO₃ groups"}, {"frequency_cm-1": 236, "symmetry": "Au (∥ b)", "relative_intensity": 2, "raman_active": false, "kinetic_energy": "O 72%, Te 23%"}, {"frequency_cm-1": 242, "symmetry": "Bg", "relative_intensity": null, "raman_active": true, "kinetic_energy": "O 80%, Te 15%", "motion": "turns TeO₃ groups"}, {"frequency_cm-1": 242, "symmetry": "Au (∥ b)", "relative_intensity": 0, "raman_active": false, "kinetic_energy": "O 82%", "motion": "turns TeO₃ groups"}, {"frequency_cm-1": 257, "symmetry": "Bu (⊥ b)", "relative_intensity": 0, "raman_active": false, "kinetic_energy": "O 79%, Te 16%", "motion": "turns TeO₃ groups"}, {"frequency_cm-1": 258, "symmetry": "Bg", "relative_intensity": null, "raman_active": true, "kinetic_energy": "O 75%, Te 20%", "motion": "turns TeO₃ groups"}, {"frequency_cm-1": 274, "symmetry": "Ag", "relative_intensity": null, "raman_active": true, "kinetic_energy": "O 84%"}, {"frequency_cm-1": 292, "symmetry": "Au (∥ b)", "relative_intensity": 0, "raman_active": false, "kinetic_energy": "O 99%", "motion": "bends SeO₄ groups"}, {"frequency_cm-1": 292, "symmetry": "Ag", "relative_intensity": null, "raman_active": true, "kinetic_energy": "O 96%", "motion": "bends SeO₄ groups"}, {"frequency_cm-1": 335, "symmetry": "Bu (⊥ b)", "relative_intensity": 42, "raman_active": false, "kinetic_energy": "O 91%", "motion": "bends TeO₃ groups"}, {"frequency_cm-1": 336, "symmetry": "Au (∥ b)", "relative_intensity": 27, "raman_active": false, "kinetic_energy": "O 89%"}, {"frequency_cm-1": 338, "symmetry": "Ag", "relative_intensity": null, "raman_active": true, "kinetic_energy": "O 97%"}, {"frequency_cm-1": 351, "symmetry": "Bg", "relative_intensity": null, "raman_active": true, "kinetic_energy": "O 93%", "motion": "bends TeO₃ groups"}, {"frequency_cm-1": 353, "symmetry": "Au (∥ b)", "relative_intensity": 0, "raman_active": false, "kinetic_energy": "O 96%"}, {"frequency_cm-1": 359, "symmetry": "Ag", "relative_intensity": null, "raman_active": true, "kinetic_energy": "O 94%", "motion": "bends SeO₄ groups"}, {"frequency_cm-1": 370, "symmetry": "Bu (⊥ b)", "relative_intensity": 28, "raman_active": false, "kinetic_energy": "O 91%", "motion": "bends TeO₃ groups"}, {"frequency_cm-1": 379, "symmetry": "Bu (⊥ b)", "relative_intensity": 27, "raman_active": false, "kinetic_energy": "O 79%, Se 20%", "motion": "bends SeO₄ groups"}, {"frequency_cm-1": 379, "symmetry": "Bg", "relative_intensity": null, "raman_active": true, "kinetic_energy": "O 86%", "motion": "bends TeO₃ groups"}, {"frequency_cm-1": 383, "symmetry": "Au (∥ b)", "relative_intensity": 0, "raman_active": false, "kinetic_energy": "O 81%, Se 18%", "motion": "bends SeO₄ groups"}, {"frequency_cm-1": 385, "symmetry": "Ag", "relative_intensity": null, "raman_active": true, "kinetic_energy": "O 90%"}, {"frequency_cm-1": 393, "symmetry": "Au (∥ b)", "relative_intensity": 7, "raman_active": false, "kinetic_energy": "O 95%"}, {"frequency_cm-1": 394, "symmetry": "Ag", "relative_intensity": null, "raman_active": true, "kinetic_energy": "O 87%", "motion": "bends SeO₄ groups"}, {"frequency_cm-1": 397, "symmetry": "Bg", "relative_intensity": null, "raman_active": true, "kinetic_energy": "O 80%, Se 20%", "motion": "bends SeO₄ groups"}, {"frequency_cm-1": 420, "symmetry": "Bu (⊥ b)", "relative_intensity": 27, "raman_active": false, "kinetic_energy": "O 76%, Se 19%", "motion": "bends SeO₄ groups"}, {"frequency_cm-1": 437, "symmetry": "Ag", "relative_intensity": null, "raman_active": true, "kinetic_energy": "O 93%", "motion": "bends TeO₃ groups"}, {"frequency_cm-1": 445, "symmetry": "Bg", "relative_intensity": null, "raman_active": true, "kinetic_energy": "O 79%, Se 18%", "motion": "bends SeO₄ groups"}, {"frequency_cm-1": 450, "symmetry": "Au (∥ b)", "relative_intensity": 0, "raman_active": false, "kinetic_energy": "O 95%", "motion": "bends TeO₃ groups"}, {"frequency_cm-1": 461, "symmetry": "Bg", "relative_intensity": null, "raman_active": true, "kinetic_energy": "O 94%", "motion": "bends TeO₃ groups"}, {"frequency_cm-1": 461, "symmetry": "Bu (⊥ b)", "relative_intensity": 29, "raman_active": false, "kinetic_energy": "O 89%", "motion": "stretches Bi–O"}, {"frequency_cm-1": 601, "symmetry": "Au (∥ b)", "relative_intensity": 100, "raman_active": false, "kinetic_energy": "O 90%", "motion": "stretches Te–O antisymmetrically"}, {"frequency_cm-1": 614, "symmetry": "Bu (⊥ b)", "relative_intensity": 11, "raman_active": false, "kinetic_energy": "O 92%", "motion": "stretches Te–O antisymmetrically"}, {"frequency_cm-1": 631, "symmetry": "Ag", "relative_intensity": null, "raman_active": true, "kinetic_energy": "O 93%", "motion": "stretches Te–O antisymmetrically"}, {"frequency_cm-1": 652, "symmetry": "Ag", "relative_intensity": null, "raman_active": true, "kinetic_energy": "O 91%", "motion": "stretches Te–O antisymmetrically"}, {"frequency_cm-1": 657, "symmetry": "Bg", "relative_intensity": null, "raman_active": true, "kinetic_energy": "O 90%", "motion": "stretches Te–O antisymmetrically"}, {"frequency_cm-1": 672, "symmetry": "Bu (⊥ b)", "relative_intensity": 95, "raman_active": false, "kinetic_energy": "O 93%", "motion": "stretches Te–O antisymmetrically"}, {"frequency_cm-1": 691, "symmetry": "Bg", "relative_intensity": null, "raman_active": true, "kinetic_energy": "O 91%", "motion": "stretches Te–O antisymmetrically"}, {"frequency_cm-1": 710, "symmetry": "Au (∥ b)", "relative_intensity": 0, "raman_active": false, "kinetic_energy": "O 90%", "motion": "stretches Te–O antisymmetrically"}, {"frequency_cm-1": 738, "symmetry": "Bu (⊥ b)", "relative_intensity": 37, "raman_active": false, "kinetic_energy": "O 94%", "motion": "stretches Te–O symmetrically"}, {"frequency_cm-1": 753, "symmetry": "Au (∥ b)", "relative_intensity": 3, "raman_active": false, "kinetic_energy": "O 94%", "motion": "stretches Te–O symmetrically"}, {"frequency_cm-1": 757, "symmetry": "Bg", "relative_intensity": null, "raman_active": true, "kinetic_energy": "O 93%", "motion": "stretches Te–O symmetrically"}, {"frequency_cm-1": 759, "symmetry": "Ag", "relative_intensity": null, "raman_active": true, "kinetic_energy": "O 93%", "motion": "stretches Te–O symmetrically"}, {"frequency_cm-1": 829, "symmetry": "Bu (⊥ b)", "relative_intensity": 29, "raman_active": false, "kinetic_energy": "O 79%, Se 21%", "motion": "stretches Se–O antisymmetrically"}, {"frequency_cm-1": 831, "symmetry": "Ag", "relative_intensity": null, "raman_active": true, "kinetic_energy": "O 91%", "motion": "stretches Se–O"}, {"frequency_cm-1": 833, "symmetry": "Au (∥ b)", "relative_intensity": 3, "raman_active": false, "kinetic_energy": "O 97%", "motion": "stretches Se–O"}, {"frequency_cm-1": 840, "symmetry": "Bg", "relative_intensity": null, "raman_active": true, "kinetic_energy": "O 80%, Se 20%", "motion": "stretches Se–O antisymmetrically"}, {"frequency_cm-1": 842, "symmetry": "Ag", "relative_intensity": null, "raman_active": true, "kinetic_energy": "O 89%", "motion": "stretches Se–O"}, {"frequency_cm-1": 843, "symmetry": "Au (∥ b)", "relative_intensity": 25, "raman_active": false, "kinetic_energy": "O 82%, Se 17%", "motion": "stretches Se–O antisymmetrically"}, {"frequency_cm-1": 863, "symmetry": "Bg", "relative_intensity": null, "raman_active": true, "kinetic_energy": "O 79%, Se 21%", "motion": "stretches Se–O antisymmetrically"}, {"frequency_cm-1": 865, "symmetry": "Bu (⊥ b)", "relative_intensity": 32, "raman_active": false, "kinetic_energy": "O 79%, Se 21%", "motion": "stretches Se–O antisymmetrically"}]}, "structure": {"cell": {"a": 16.073, "b": 7.671, "c": 8.178, "beta": 112.18}, "sites": [["Bi", "8f", 0.184, 0.1519, 0.1485], ["Te", "8f", 0.1165, 0.4293, 0.4641], ["Se", "4e", 0, 0.9019, 0.25], ["O", "8f", 0.0146, 0.2195, 0.9253], ["O", "8f", 0.0916, 0.0226, 0.309], ["O", "8f", 0.1302, 0.3753, 0.2495], ["O", "8f", 0.1954, 0.2711, 0.6201], ["O", "8f", 0.2012, 0.3857, 0.0039]], "relaxed_in": "r²SCAN", "starting_structure": "a measured one from the Crystallography Open Database"}, "ground_state": {"method": "r²SCAN", "program": "dft", "energy_above_hull_meV_per_atom": 21, "magnetic_order": "none"}, "notes_on_the_results": {"notes": ["The second strongest line, at 672 cm⁻¹, is 95% as strong as the strongest, so a small error could make them change places.", "The Born charges, as means over directions and each element's atoms, are 4.59 for Bi, 3.80 for Te, 3.85 for Se and −2.06 for O. A line's dipole needn't follow from the mean Born charges, since their principal values run from 2.73 to 4.91 for Te, from 3.18 to 4.73 for Se and from −4.42 to −0.83 for O.", "The remaining notes are on the crystal's structure and ground state.", "The ground state's band edges weren't searched for again with spin–orbit coupling, so its gap with that may be too wide.", "Without spin–orbit coupling, a wide gap in r²SCAN of an oxide of Bi is typically within about 10% of the measured edge of absorption."]}, "run_times": {"this_property": ["r²SCAN DFPT Γ-point phonons, permittivity and Born charges with their ground state (30 atoms, 3×3×3 k-mesh, further k-points of its own for the field's response): 2.5 min on 16 vCPUs (AMD EPYC).", "r²SCAN DFPT Γ-point phonons with their ground state (30 atoms, 100 k-points): 2.3 min on 16 vCPUs (AMD EPYC).", "Together these used 76 vCPU-minutes."]}}